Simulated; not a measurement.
{"formula": "CaZn2In", "space_group": "Pmma", "property": "surface energy and work function", "of": {"face": "(1 0 0)", "terminations": ["Zn, with CaZnIn at 1.30 Å beneath it as cut", "CaZnIn, with Zn at 1.30 Å beneath it as cut"]}, "method": {"name": "r²SCAN on a slab", "program": "dft", "known_error": "In our r²SCAN tests, work functions were 0.2 eV too low on average and up to 0.7 (37 faces of 16 crystals), and five elements' mean surface energies within 21% of measurement; compounds' are untested."}, "notes": ["The surface stress is rough: in our test on one face of a metal, it went from 0.8 to 1.9 N/m with the mesh and the thickness.", "The slab's two sides differ, so its energy and stress are their means, and any pair of numbers is in the order of the terminations.", "The slab is bare and stoichiometric. A learned potential (PET-OMat) chose its cut and starting positions, from which r²SCAN relaxed it, with its middle held. A reconstruction may have been missed, and no other thickness was tried."], "structure": {"cell": {"a": 5.214, "b": 4.267, "c": 7.499}, "sites": [["Ca", "2e", 0.25, 0, 0.3093], ["Zn", "2b", 0, 0.5, 0], ["Zn", "2e", 0.25, 0, 0.9052], ["In", "2f", 0.25, 0.5, 0.6456]], "relaxed_in": "r²SCAN", "starting_structure": "a calculated one, made by putting other elements into a structure from the Materials Project or the Crystallography Open Database and relaxing it with the learned potential PET-OMat", "slab": {"atoms": 24, "thickness_A": 15.6, "surface_cell": {"a": 4.27, "b": 7.5, "gamma": 90.0}}}, "values": {"mean_surface_energy_J_per_m2": 0.88, "work_function_eV": [3.95, 3.54], "mean_tensile_surface_stress_averaged_over_directions_N_per_m": 1.3, "outer_atoms_move_out_from_slab_middle_A": [{"Zn": -0.15}, {"Ca": 0.13, "Zn": -0.14, "In": 0.15}]}, "ground_state": {"method": "r²SCAN", "program": "dft", "energy_above_hull_meV_per_atom": 33, "magnetic_order": "none"}, "notes_on_the_results": {"notes": ["The cut breaks 12.5 Ca–In (3.39 Å), 12.5 Ca–Zn (3.06 to 3.41 Å), 12.5 Zn–Zn (2.60 to 2.97 Å), 3.1 Ca–Ca (3.87 Å), 3.1 In–In (3.40 Å) and 3.1 Zn–In (2.96 Å) bonds per nm², for the two new faces together.", "Another cut of this face gives 0.87 J/m²."]}, "run_times": {"this_property": ["The learned potential PET-OMat, first guess at the structure, which DFT may not use (8 atoms): 14 s on 4 vCPUs (AMD EPYC).", "The learned potential PET-OMat, screening and relaxations of candidate slabs, 3 runs (at most 112 atoms): from 37 s (1 face) to 3.2 min (13 faces) on 16 vCPUs (AMD EPYC), summing to 4.5 min.", "r²SCAN relaxation in a fixed cell, 6 runs (cell with vacuum): from 16 s (16 atoms, 63 k-points, 4 steps) to 3.1 min (48 atoms, 20 k-points, 5 steps) on 16 vCPUs, summing to 7.5 min.", "r²SCAN single point, 11 runs: from 6 s (8 atoms, 1,352 k-points) to 2.1 min (48 atoms, 42 k-points, cell with vacuum) on 16 vCPUs, summing to 8.2 min.", "Together these used 5.4 vCPU-hours.", "These runs were for 6 cuts of its faces together."]}}